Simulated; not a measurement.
{"series": "Capture at the (-1/-2) level of Si_Hf in Hf₀.₅Zr₀.₅O₂ in hafnia's polar orthorhombic form, with Hf and Zr in alternate (001) planes, alone and with a neighbouring defect", "what_changes": "the neighbour", "about": "These values are gathered from the members' own records, and the series may have further members that aren't given here. A pair of members is compared in the methods that have both. The methods disagree on it if two put it in opposite orders, each by more than any stated margin, and it's otherwise too close to tell if one is within that margin. Signs are counted likewise. A percentage is null where the mean size is within the margin. Agreement between methods doesn't show that they're right.", "quantities": [{"quantity": "the level above the valence band, in eV", "methods_and_checks": ["DFT, in supercells of 120 to 224 sites, with the screened hybrid HSE06, r²SCAN with 1/ε∞ of exact exchange (DD-r²SCAN), the middle-range hybrid HISS and plain r²SCAN. Each has its own band edges and its own curves, along the line between the two charges' minima. A small v is a vacancy. HSE06's levels passed their lab check, missing 55 measured ones, mostly in Si, Ge and GaN, by 0.13 eV on average (10% of the gap), while HISS's and r²SCAN's failed it. HSE06's differences within a host missed by 0.14 eV, nearly their own mean size, its only three in oxides were about 0.4 eV too shallow, and no gate oxide or silicon nitride was checked."], "members": [{"member": "Si_Hf", "note": "Its own record has further notes.", "HSE06": 4.96, "DD-r²SCAN": 5.54, "HISS": 5.78, "r²SCAN": 4.28}, {"member": "Si_Hf–v_Hf", "note": "Its own record has further notes.", "HSE06": 1.88, "DD-r²SCAN": 2.22, "HISS": 2.41, "r²SCAN": 1.08}, {"member": "Si_Hf–v_O", "note": "It lies on site 2 of O's 4 kinds (2 Hf and 1 Zr at a mean 2.11 Å in the crystal). Its own record has further notes. In Si_Hf–v_O(-2), Si has left its site.", "HSE06": 4.8, "DD-r²SCAN": 5.29, "HISS": 5.59, "r²SCAN": 4.03}, {"member": "Si_Hf–O_i", "note": "-1 is never the stable charge.", "HSE06": 1.65, "DD-r²SCAN": 2.01, "HISS": 2.13}, {"member": "Mg_Hf–Si_Hf", "note": "-1 is never the stable charge. Its own record has further notes. In Mg_Hf–Si_Hf(-1), Si has left its site. In Mg_Hf–Si_Hf(-2), Si has left its site.", "HSE06": 1.32, "DD-r²SCAN": 1.73, "HISS": 1.87, "r²SCAN": 0.65}, {"member": "Al_Hf–Si_Hf", "note": "-2 is never the stable charge. Its own record has further notes. It's outside the gap in r²SCAN.", "HSE06": 5.45, "DD-r²SCAN": 5.79, "HISS": 6.03, "r²SCAN": 4.61}, {"member": "Sc_Hf–Si_Hf", "note": "Its own record has further notes.", "HSE06": 4.98, "DD-r²SCAN": 5.33, "HISS": 5.65, "r²SCAN": 4.16}, {"member": "Ga_Hf–Si_Hf", "note": "-2 is never the stable charge. Its own record has further notes.", "HSE06": 5.32, "DD-r²SCAN": 5.68, "HISS": 6.02, "r²SCAN": 4.45}, {"member": "Si_Hf–Sr_Hf", "note": "-1 is never the stable charge.", "HSE06": 1.36, "DD-r²SCAN": 1.73, "HISS": 1.83}, {"member": "La_Hf–Si_Hf", "note": "-2 is never the stable charge. Its own record has further notes. It's outside the gap in r²SCAN.", "HSE06": 5.44, "DD-r²SCAN": 5.83, "HISS": 6.18, "r²SCAN": 4.57}, {"member": "Si_Hf–Ta_Hf", "HSE06": 5.13, "DD-r²SCAN": 5.48, "HISS": 5.7, "r²SCAN": 4.36}, {"member": "Si_Hf–W_Hf", "note": "-2 is never the stable charge.", "HSE06": 5.11, "DD-r²SCAN": 5.58, "HISS": 5.98, "r²SCAN": 4.19}]}, {"quantity": "the mean of the two charges' relaxation energies, in eV", "methods_and_checks": ["DFT, in supercells of 120 to 224 sites, with the screened hybrid HSE06, r²SCAN with 1/ε∞ of exact exchange (DD-r²SCAN), the middle-range hybrid HISS and plain r²SCAN. Each has its own band edges and its own curves, along the line between the two charges' minima. A small v is a vacancy. These missed their lab check: 20 in HSE06, mostly in GaN, were too large by 0.17 eV on average (53% of their mean), as an offset and not a factor, though changes within a host were good to 28%."], "members": [{"member": "Si_Hf", "note": "Its own record has further notes.", "HSE06": 1.17, "DD-r²SCAN": 1.23, "HISS": 1.33}, {"member": "Si_Hf–v_Hf", "note": "Its own record has further notes. r²SCAN's rests on an extended curve.", "DD-r²SCAN": 1.58, "HISS": 1.67, "r²SCAN": 1.36}, {"member": "Si_Hf–v_O", "note": "It lies on site 2 of O's 4 kinds (2 Hf and 1 Zr at a mean 2.11 Å in the crystal). Its own record has further notes. In Si_Hf–v_O(-2), Si has left its site.", "HSE06": 0.96, "DD-r²SCAN": 0.99, "HISS": 1.07, "r²SCAN": 0.86}, {"member": "Si_Hf–O_i", "note": "-1 is never the stable charge. r²SCAN's rests on an extended curve.", "HSE06": 1.63, "DD-r²SCAN": 1.69, "HISS": 1.86, "r²SCAN": 1.28}, {"member": "Mg_Hf–Si_Hf", "note": "-1 is never the stable charge. Its own record has further notes. In Mg_Hf–Si_Hf(-1), Si has left its site. In Mg_Hf–Si_Hf(-2), Si has left its site. r²SCAN's rests on an extended curve.", "HSE06": 1.4, "DD-r²SCAN": 1.49, "HISS": 1.62, "r²SCAN": 1.2}, {"member": "Al_Hf–Si_Hf", "note": "-2 is never the stable charge. Its own record has further notes. HSE06's, DD-r²SCAN's, HISS's and r²SCAN's rest on an extended curve.", "DD-r²SCAN": 0.94, "HISS": 1.04}, {"member": "Sc_Hf–Si_Hf", "note": "Its own record has further notes. HSE06's, DD-r²SCAN's, HISS's and r²SCAN's rest on an extended curve.", "HISS": 2.26, "r²SCAN": 1.71}, {"member": "Ga_Hf–Si_Hf", "note": "-2 is never the stable charge. Its own record has further notes. HSE06's, DD-r²SCAN's, HISS's and r²SCAN's rest on an extended curve.", "DD-r²SCAN": 2.57}, {"member": "Si_Hf–Sr_Hf", "note": "-1 is never the stable charge. r²SCAN's rests on an extended curve.", "HSE06": 1.5, "DD-r²SCAN": 1.55, "HISS": 1.68, "r²SCAN": 1.19}, {"member": "La_Hf–Si_Hf", "note": "-2 is never the stable charge. Its own record has further notes. HSE06's, DD-r²SCAN's, HISS's and r²SCAN's rest on an extended curve.", "DD-r²SCAN": 0.96, "HISS": 0.99}, {"member": "Si_Hf–Ta_Hf", "note": "r²SCAN's rests on an extended curve.", "HSE06": 0.78, "DD-r²SCAN": 0.85, "HISS": 0.95, "r²SCAN": 0.62}, {"member": "Si_Hf–W_Hf", "note": "-2 is never the stable charge. HSE06's, DD-r²SCAN's, HISS's and r²SCAN's rest on an extended curve.", "HSE06": 1.1, "DD-r²SCAN": 1.15, "r²SCAN": 1.05}]}, {"quantity": "the classical barrier to capturing an electron, in eV, where the level is in the gap and the curves give one under 2.5", "methods_and_checks": ["DFT, in supercells of 120 to 224 sites, with the screened hybrid HSE06, r²SCAN with 1/ε∞ of exact exchange (DD-r²SCAN), the middle-range hybrid HISS and plain r²SCAN. Each has its own band edges and its own curves, along the line between the two charges' minima. A small v is a vacancy. These missed their lab check: half of 16 in HSE06 were 0.12 to 2.3 eV where the measured activation energy is under 0.09, so a high one doesn't show that the real capture is slow."], "members": [{"member": "Si_Hf", "note": "Its own record has further notes.", "HSE06": 0.04, "DD-r²SCAN": 0.02, "HISS": 0.06}, {"member": "Si_Hf–v_Hf", "note": "Its own record has further notes."}, {"member": "Si_Hf–v_O", "note": "It lies on site 2 of O's 4 kinds (2 Hf and 1 Zr at a mean 2.11 Å in the crystal). Its own record has further notes. In Si_Hf–v_O(-2), Si has left its site.", "HSE06": 0.0, "DD-r²SCAN": 0.01, "HISS": 0.01, "r²SCAN": 0.06}, {"member": "Si_Hf–O_i", "note": "-1 is never the stable charge."}, {"member": "Mg_Hf–Si_Hf", "note": "-1 is never the stable charge. Its own record has further notes. In Mg_Hf–Si_Hf(-1), Si has left its site. In Mg_Hf–Si_Hf(-2), Si has left its site."}, {"member": "Al_Hf–Si_Hf", "note": "-2 is never the stable charge. Its own record has further notes. HSE06's and DD-r²SCAN's rest on an extended curve.", "DD-r²SCAN": 0.04, "HISS": 0.08}, {"member": "Sc_Hf–Si_Hf", "note": "Its own record has further notes. HSE06's, DD-r²SCAN's, HISS's and r²SCAN's rest on an extended curve."}, {"member": "Ga_Hf–Si_Hf", "note": "-2 is never the stable charge. Its own record has further notes. HSE06's, DD-r²SCAN's, HISS's and r²SCAN's rest on an extended curve."}, {"member": "Si_Hf–Sr_Hf", "note": "-1 is never the stable charge."}, {"member": "La_Hf–Si_Hf", "note": "-2 is never the stable charge. Its own record has further notes. HSE06's, DD-r²SCAN's and HISS's rest on an extended curve.", "DD-r²SCAN": 0.04}, {"member": "Si_Hf–Ta_Hf", "note": "DD-r²SCAN's rests on an extended curve.", "HSE06": 0.02, "DD-r²SCAN": 0.0, "HISS": 0.0}, {"member": "Si_Hf–W_Hf", "note": "-2 is never the stable charge. DD-r²SCAN's and r²SCAN's rest on an extended curve.", "HSE06": 0.08, "DD-r²SCAN": 0.03, "HISS": 0.09}]}, {"quantity": "the classical barrier to capturing a hole, in eV, where the level is in the gap and the curves give one under 2.5", "methods_and_checks": ["DFT, in supercells of 120 to 224 sites, with the screened hybrid HSE06, r²SCAN with 1/ε∞ of exact exchange (DD-r²SCAN), the middle-range hybrid HISS and plain r²SCAN. Each has its own band edges and its own curves, along the line between the two charges' minima. A small v is a vacancy. These missed their lab check: half of 16 in HSE06 were 0.12 to 2.3 eV where the measured activation energy is under 0.09, so a high one doesn't show that the real capture is slow."], "members": [{"member": "Si_Hf", "note": "Its own record has further notes. HSE06's is over 2.5."}, {"member": "Si_Hf–v_Hf", "note": "Its own record has further notes. HSE06's, DD-r²SCAN's, HISS's and r²SCAN's rest on an extended curve.", "HSE06": 0.02, "r²SCAN": 0.01}, {"member": "Si_Hf–v_O", "note": "It lies on site 2 of O's 4 kinds (2 Hf and 1 Zr at a mean 2.11 Å in the crystal). Its own record has further notes. In Si_Hf–v_O(-2), Si has left its site. HSE06's is over 2.5."}, {"member": "Si_Hf–O_i", "note": "-1 is never the stable charge. HSE06's, DD-r²SCAN's and r²SCAN's rest on an extended curve. In HISS the carrier moves to other atoms on the way to the valence band, and the curves follow it.", "HSE06": 0.05, "r²SCAN": 0.0}, {"member": "Mg_Hf–Si_Hf", "note": "-1 is never the stable charge. Its own record has further notes. In Mg_Hf–Si_Hf(-1), Si has left its site. In Mg_Hf–Si_Hf(-2), Si has left its site. HSE06's, DD-r²SCAN's, HISS's and r²SCAN's rest on an extended curve.", "HSE06": 0.0, "DD-r²SCAN": 0.04, "HISS": 0.02, "r²SCAN": 0.04}, {"member": "Al_Hf–Si_Hf", "note": "-2 is never the stable charge. Its own record has further notes. HSE06's is over 2.5."}, {"member": "Sc_Hf–Si_Hf", "note": "Its own record has further notes. HSE06's is not found, as the level stops moving."}, {"member": "Ga_Hf–Si_Hf", "note": "-2 is never the stable charge. Its own record has further notes. HSE06's is not found, as the level stops moving."}, {"member": "Si_Hf–Sr_Hf", "note": "-1 is never the stable charge. HSE06's, DD-r²SCAN's, HISS's and r²SCAN's rest on an extended curve.", "HSE06": 0.0, "DD-r²SCAN": 0.04, "HISS": 0.02, "r²SCAN": 0.02}, {"member": "La_Hf–Si_Hf", "note": "-2 is never the stable charge. Its own record has further notes. HSE06's is over 2.5."}, {"member": "Si_Hf–Ta_Hf", "note": "HSE06's is over 2.5."}, {"member": "Si_Hf–W_Hf", "note": "-2 is never the stable charge. HSE06's is over 2.5."}]}]}